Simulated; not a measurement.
{"formula": "Ti3O5(OH)2", "space_group": "C2/m", "property": "formation and cohesive energy", "units": {"formation energy": "eV per atom", "cohesive energy": "eV per atom"}, "notes": ["These energies are for 0 K, without zero-point motion, and without spin–orbit coupling unless their method names it.", "The starting structure is a calculated one from the Materials Project, with 24 atoms in the primitive cell.", "A method without structure_from relaxed the crystal itself. Its time sums all of its runs on this crystal, with any search of magnetic orders. A method with structure_from starts from that ground state, whose runs its time leaves out, and so does one with relaxed_again_from, which then relaxes the crystal by its own method. Runs on elements and free atoms, which many crystals share, are mostly left out too. Machines differ, so like runs' times can differ severalfold. K-points are counted before symmetry."], "calculated": {"the local density approximation": [{"method": "LDA", "program": "our DFT code", "notes": ["Its PAW files were made for PBE, and in tests two programs' LDA formation energies typically differed by 0.01 eV per atom, and by 0.02 in oxides."], "values": {"formation energy": -2.789}, "vCPU_hours": 0.19, "longest_run": "Our DFT code, LDA relaxation (24 atoms, 24 k-points, 9 steps): 21 s on 4 vCPUs (AMD EPYC)"}], "GGAs": [{"method": "BLYP", "program": "our DFT code", "values": {"formation energy": -2.577}, "vCPU_hours": 0.17, "longest_run": "Our DFT code, BLYP relaxation (24 atoms, 24 k-points, 7 steps): 16 s on 4 vCPUs (AMD EPYC)"}, {"method": "PBE", "program": "VASP 6.6.1", "values": {"formation energy": -2.485}}, {"method": "PBE", "program": "our DFT code", "values": {"formation energy": -2.481}, "vCPU_hours": 0.16, "longest_run": "Our DFT code, PBE relaxation (24 atoms, 24 k-points, 7 steps): 18 s on 4 vCPUs (AMD EPYC)"}, {"method": "PBEsol", "program": "our DFT code", "values": {"formation energy": -2.552}, "vCPU_hours": 0.16, "longest_run": "Our DFT code, PBEsol relaxation (24 atoms, 24 k-points, 8 steps): 21 s on 4 vCPUs (AMD EPYC)"}, {"method": "PBEsol", "program": "VASP 6.6.1", "values": {"formation energy": -2.561}}, {"method": "revPBE", "program": "our DFT code", "values": {"formation energy": -2.347}, "vCPU_hours": 0.23, "longest_run": "Our DFT code, revPBE relaxation (24 atoms, 144 k-points, 2 steps): 19 s on 16 vCPUs (Intel Xeon)"}, {"method": "RPBE", "program": "our DFT code", "values": {"formation energy": -2.343}, "vCPU_hours": 0.23, "longest_run": "Our DFT code, RPBE relaxation (24 atoms, 24 k-points, 9 steps): 26 s on 4 vCPUs (AMD EPYC)"}], "GGAs with dispersion forces": [{"method": "BEEF-vdW", "program": "VASP 6.6.1", "values": {"formation energy": -2.462}}, {"method": "optB86b-vdW", "program": "VASP 6.6.1", "values": {"formation energy": -2.606}}, {"method": "optB88-vdW", "program": "VASP 6.6.1", "values": {"formation energy": -2.673}}, {"method": "PBE+D3", "program": "our DFT code", "values": {"formation energy": -2.475}, "vCPU_hours": 0.2, "longest_run": "Our DFT code, PBE+D3 relaxation (24 atoms, 24 k-points, 8 steps): 16 s on 4 vCPUs (AMD EPYC)"}, {"method": "rev-vdW-DF2", "program": "VASP 6.6.1", "values": {"formation energy": -2.599}}, {"method": "revPBE+D3", "program": "our DFT code", "values": {"formation energy": -2.345}, "vCPU_hours": 0.18, "longest_run": "Our DFT code, revPBE+D3 relaxation (24 atoms, 24 k-points, 8 steps): 14 s on 4 vCPUs (AMD EPYC)"}, {"method": "rVV10", "program": "VASP 6.6.1", "values": {"formation energy": -2.62}}, {"method": "vdW-DF-cx", "program": "VASP 6.6.1", "values": {"formation energy": -2.558}}, {"method": "vdW-DF2", "program": "VASP 6.6.1", "values": {"formation energy": -2.702}}, {"method": "vdW-DF3-opt2", "program": "VASP 6.6.1", "values": {"formation energy": -2.632}}], "meta-GGAs": [{"method": "LAK", "program": "VASP 6.6.1", "values": {"formation energy": -2.714}, "notes_on_the_results": {"notes": ["Its formation energy is from ω-Ti (space group P6/mmm, ferrimagnetic in LAK, unlike the real metal; LAK puts this form 16 meV per atom lower than hcp Ti), O₂ molecules and H₂ molecules."]}}, {"method": "MS2", "program": "VASP 6.6.1", "values": {"formation energy": -2.56}}, {"method": "revTPSS", "program": "VASP 6.6.1", "notes": ["In our tests this functional took one or more elements, which it isn't run on, to energies that seem too low by over 0.1 eV per atom. A compound could do the same."], "values": {"formation energy": -2.45}}, {"method": "r²SCAN", "program": "our DFT code", "values": {"formation energy": -2.68, "cohesive energy": 5.9}, "vCPU_hours": 0.27, "longest_run": "Our DFT code, r²SCAN single point with band energies (24 atoms, 36 k-points, bands at 89 k-points): 14 s on 16 vCPUs (AMD EPYC)", "notes_on_the_results": {"notes": ["Its formation energy is from ω-Ti (space group P6/mmm, lower in r²SCAN than its usual form), O₂ molecules and H₂ molecules."]}}, {"method": "r²SCAN", "program": "VASP 6.6.1", "values": {"formation energy": -2.693, "cohesive energy": 5.89}, "notes_on_the_results": {"notes": ["Its formation energy is from ω-Ti (space group P6/mmm, lower in r²SCAN than its usual form), O₂ molecules and H₂ molecules."]}}, {"method": "r²SCAN", "program": "ABINIT 10.8.3", "notes": ["With this program's PAW files, the formation energies of some oxides, nitrides and fluorides lay 0.04 to 0.07 eV per atom from another program's in tests."], "values": {"formation energy": -2.67}, "notes_on_the_results": {"notes": ["Its formation energy is from ω-Ti (space group P6/mmm, lower in r²SCAN than its usual form), O₂ molecules and H₂ molecules."]}}, {"method": "r²SCAN+D3", "program": "our DFT code", "values": {"formation energy": -2.681}, "vCPU_hours": 0.31, "longest_run": "Our DFT code, r²SCAN+D3 relaxation (24 atoms, 144 k-points, 2 steps): 19 s on 16 vCPUs (Intel Xeon)"}, {"method": "r²SCAN+D4", "program": "our DFT code", "values": {"formation energy": -2.717}, "vCPU_hours": 0.25, "longest_run": "Our DFT code, r²SCAN+D4 single point (24 atoms, 36 k-points, spin-polarised): 21 s on 4 vCPUs (AMD EPYC)"}, {"method": "r²SCAN+rVV10", "program": "our DFT code", "values": {"formation energy": -2.713, "cohesive energy": 5.99}, "vCPU_hours": 0.36, "longest_run": "Our DFT code, r²SCAN+rVV10 relaxation (24 atoms, 36 k-points, 9 steps): 12 s on 16 vCPUs (AMD EPYC)", "notes_on_the_results": {"notes": ["Its formation energy is from ω-Ti (space group P6/mmm, lower in r²SCAN+rVV10 than its usual form), O₂ molecules and H₂ molecules."]}}, {"method": "SCAN", "program": "VASP 6.6.1", "values": {"formation energy": -2.721}, "notes_on_the_results": {"notes": ["Its formation energy is from ω-Ti (space group P6/mmm, ferrimagnetic in SCAN, unlike the real metal; SCAN puts this form 27 meV per atom lower than hcp Ti), O₂ molecules and H₂ molecules."]}}], "hybrid functionals": [{"method": "B3LYP", "program": "our DFT code", "values": {}, "vCPU_hours": 0.67, "longest_run": "Our DFT code, B3LYP relaxation (24 atoms, 15 k-points, 9 steps): 46 s on 16 vCPUs (AMD EPYC)"}, {"method": "HSE06", "program": "our DFT code", "values": {"formation energy": -2.6}, "vCPU_hours": 0.69, "longest_run": "Our DFT code, HSE06 relaxation (24 atoms, 15 k-points, 8 steps): 46 s on 16 vCPUs (AMD EPYC)", "notes_on_the_results": {"notes": ["Its formation energy is from ω-Ti (space group P6/mmm, ferrimagnetic in the lowest state that our search found in HSE06, unlike the real metal; HSE06 puts this form 38 meV per atom lower than hcp Ti), O₂ molecules and H₂ molecules."]}}, {"method": "HSE06", "program": "VASP 6.6.1", "values": {"formation energy": -2.605}, "notes_on_the_results": {"notes": ["Its formation energy is from ω-Ti (space group P6/mmm, antiferromagnetic in the lowest state that our search found in HSE06, unlike the real metal; HSE06 puts this form 54 meV per atom lower than hcp Ti), O₂ molecules and H₂ molecules."]}}, {"method": "HSE06+D3", "program": "our DFT code", "values": {"formation energy": -2.561}, "vCPU_hours": 0.59, "longest_run": "Our DFT code, HSE06+D3 relaxation (24 atoms, 15 k-points, 8 steps): 31 s on 16 vCPUs (AMD EPYC)", "notes_on_the_results": {"notes": ["Its formation energy is from ω-Ti (space group P6/mmm, ferrimagnetic in the lowest state that our search found in HSE06+D3, unlike the real metal; HSE06+D3 puts this form 37 meV per atom lower than hcp Ti), O₂ molecules and H₂ molecules."]}}, {"method": "HSEsol", "program": "our DFT code", "values": {"formation energy": -2.675}, "vCPU_hours": 1.9, "longest_run": "Our DFT code, HSEsol relaxation (24 atoms, 15 k-points, 11 steps): 4.2 min on 16 vCPUs (AMD EPYC)", "notes_on_the_results": {"notes": ["Its formation energy is from ω-Ti (space group P6/mmm, ferrimagnetic in the lowest state that our search found in HSEsol, unlike the real metal; HSEsol puts this form 27 meV per atom lower than hcp Ti), O₂ molecules and H₂ molecules."]}}, {"method": "PBE0", "program": "our DFT code", "values": {}, "vCPU_hours": 0.61, "longest_run": "Our DFT code, PBE0 relaxation (24 atoms, 15 k-points, 8 steps): 56 s on 16 vCPUs (AMD EPYC)"}, {"method": "r²SCAN0", "program": "our DFT code", "values": {}, "vCPU_hours": 0.9, "longest_run": "Our DFT code, r²SCAN0 relaxation (24 atoms, 15 k-points, 8 steps): 1.9 min on 16 vCPUs (Intel Xeon)"}, {"method": "r²SCANh", "program": "our DFT code", "values": {}, "vCPU_hours": 0.58, "longest_run": "Our DFT code, r²SCANh relaxation (24 atoms, 15 k-points, 7 steps): 49 s on 16 vCPUs (AMD EPYC)"}]}, "without_a_value": [{"methods": ["AM05 in VASP"], "why": "It ran, and gave no value of this that we count. Its report says: Elemental O couldn't be calculated in AM05, so there is no formation energy."}, {"methods": ["r²SCAN-L in VASP"], "why": "Our set-up doesn't run it."}, {"methods": ["OFR2 in VASP"], "why": "Our set-up doesn't run it."}]}